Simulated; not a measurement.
{"formula": "BaAu6Si2", "space_group": "P4/mmm", "property": "optical response and colour of a metal", "method": {"name": "r²SCAN", "program": "dft", "known_error": "In our tests on 21 metals, its reflectance near 633 nm missed the measured one by 4 percentage points in the median, but by 19 to 28 in copper, TiN and AuAl₂, and in an earlier test by 38 in VN."}, "notes": ["The spectrum is that of independent particles, without local fields or spin–orbit coupling. The free electrons' damping isn't calculated, but taken as 0.1 eV. The transitions between bands are smeared by 0.1 eV, and their lifetimes, which would smooth peaks and dips, are left out.", "A reflectance is a flat surface's at normal incidence, and the colour is that of its mirror reflection in daylight. They and ε are means over polarisations. The film is free-standing and has that mean ε, and the sunlight is AM1.5G. The sphere is far smaller than the wavelength, and a value for a range is a mean over photon energy. The dip is the lowest clear local minimum from 390 to 750 nm, and its place is only rough.", "r²SCAN puts the filled d bands of Au too high, so any transitions from them begin too low, in a true metal by some tenths of an eV.", "The lowest plasmon is taken as the first energy at which ε₁ rises through zero with an ε₂ under 2, or under 5 if that zero is sharp. The strongest peak of energy loss can lie far higher. Over 8 eV ε₁ often grazes zero, so the plasmon can be many eV wide, and another zero could have counted. Its energy hasn't been tested against measurement."], "structure": {"cell": {"a": 4.618, "c": 9.811}, "sites": [["Ba", "1a", 0, 0, 0], ["Au", "1c", 0.5, 0.5, 0], ["Au", "1d", 0.5, 0.5, 0.5], ["Au", "4i", 0, 0.5, 0.3269], ["Si", "2h", 0.5, 0.5, 0.2412]], "relaxed_in": "r²SCAN", "starting_structure": "a calculated one from the Alexandria database"}, "values": {"unscreened_plasma_energy_of_free_electrons_eV": 4.89, "least_unscreened_plasma_energy_over_polarisations_eV": 4.34, "polarisation_of_plasmon_and_onset": "along c", "lowest_plasmon_eV": 18.46, "interband_onset_eV": null, "reflectance_percent": {"450 nm": 52, "550 nm": 46, "633 nm": 43, "650 nm": 43}, "permittivity_at_633_nm": {"ε1": 0.17, "ε2": 13}, "dip_in_reflectance": {"wavelength_nm": 620, "reflectance_percent": 43}, "interband_ε2": {"0.5 eV": 32, "0.75 eV": 25, "1 eV": 19, "1.25 eV": 12, "1.5 eV": 11, "2 eV": 13, "3 eV": 11, "5 eV": 4.7}, "colour_CIELAB": {"L*": 73, "a*": -2, "b*": -6, "C*": 7}, "sunlight_absorbed_by_an_opaque_piece_percent": 44, "daylight_through_a_10_nm_film_percent": 34, "width_of_hyperbolic_range_eV": 0.0, "absorption_of_a_small_sphere_in_water_um2_per_um3": {"400 to 700 nm": 19, "700 to 1350 nm": 10}, "mean_interband_ε2_from_800_to_2500_nm": 19}, "ground_state": {"method": "r²SCAN", "program": "dft", "energy_above_hull_meV_per_atom": 99, "magnetic_order": "none"}, "notes_on_the_results": {"notes": ["The free electrons' plasma energy is 4.89 eV (4.3 across c and 5.8 along c). The plasmon is given for light polarised along c, where the crystal conducts best. That polarisation's ε₁ first rises through zero at 3.72 eV, but with an ε₂ of 5.0 that is too damped to count as a plasmon. The lowest zero that is sharp, or has little loss, is the plasmon at 18.46 eV.", "For light polarised along c, the ε₂ of the transitions between bands is already over 1 at 0.3 eV, the lowest energy that is looked at, so no onset is given. A clear window, in which it stays under 1 just above the plasmon, is looked for only where the plasmon lies under 5 eV.", "At 633 nm, by axis, ε is 2.4 + 8.2i across c and −4.4 + 23i along c. Depending on the polarisation, it reflects 34% across c and 60% along c, a contrast of 25 points by the unrounded values.", "Between 0.5 and 5 eV, a small sphere of it in water absorbs with its most prominent peak at 1.61 eV, where its cross-section for each volume is 16 μm² per μm³ and ε is −1.5 + 8.9i for the polarisation that absorbs most. By 5 eV that cross-section has risen further, to 83. The sphere's plasmon needs ε₁ near −3.5 and a small ε₂.", "From 1.73 eV to 2.94 eV, ε₁ is negative for one polarisation and positive for another, and that is the widest of several such stretches. But to count as hyperbolic it has to be larger in size than ε₂ in both, and no such range is 0.05 eV wide. Within that stretch it comes nearest at 2.24 eV, where ε is 6.0 + 9.5i across c and −11 + 17i along c."]}, "run_times": {"this_property": ["r²SCAN single point with independent-particle optics (9 atoms, 294 k-points, 147-point k-mesh for the optics, 132 bands, k·p interpolation between the k-points): 1.7 min on 4 vCPUs (Intel Xeon)."]}}